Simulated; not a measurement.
{"formula": "BaAsSe2", "space_group": "C2", "property": "Seebeck coefficient against doping and temperature", "of": {"carriers": "holes"}, "method": {"name": "Boltzmann equation at a constant relaxation time, on r²SCAN's bands with spin–orbit coupling and without rVV10", "program": "The DFT code and BoltzTraP2 26.3.1", "known_error": "In our only tests with gaps over 1 eV in r²SCAN, on three oxides and TiCoSb, whose gaps reach 2.2 eV, it fell short of all 14 measured coefficients, typically by a third."}, "notes": ["BoltzTraP2 interpolated the bands from 524 k-points that symmetry leaves distinct, and misses further points near the edges by about 2 meV.", "Each mass is that of one parabolic band with as many holes and the same conductivity or Seebeck coefficient.", "The values without an axis are for grains of all orientations side by side. In so low a symmetry the axes are the conductivity's principal ones, which are found anew at each doping and temperature.", "While one sign of carrier conducts, the coefficient depends on how the relaxation time changes with energy, and not on its length. The second set of values has scattering in proportion to the density of states, which in doped crystals missed measurements by more, nearly always falling short, and sometimes had the wrong sign.", "The highest power factor is sought among the dopings of 10¹⁷ to 10²¹ per cm³ that give the coefficient the carriers' own sign, and leave the Fermi level within 0.5 eV of the gap.", "Doping only moves the Fermi level in the static crystal's bands, which is crude at 10²¹ per cm³. Phonon drag and polarons are left out, and whether the crystal can be so doped or so heated isn't calculated.", "The remaining notes are on the crystal's structure and ground state.", "The gap in r²SCAN+rVV10 is typically 20 to 30% too narrow, by our tests."], "caution": "Some of these results are doubtful; see the notes after them.", "values": {"net_doping_per_cm3": [1e+18, 1e+19, 1e+20, 1e+21], "seebeck_coefficient_microvolt_per_K": {"300 K": [587, 394, 234, 102], "600 K": [724, 526, 332, 148], "900 K": [764, 570, 373, 179]}, "seebeck_coefficient_with_scattering_by_density_of_states_microvolt_per_K": {"300 K": [446, 251, 82, 33], "600 K": [594, 397, 207, 66], "900 K": [650, 477, 282, 110]}, "seebeck_coefficient_by_axis_microvolt_per_K": {"best conducting": {"300 K": [583, 390, 230, 102], "600 K": [721, 524, 329, 146], "900 K": [761, 567, 369, 175]}, "second": {"300 K": [567, 374, 214, 94], "600 K": [710, 512, 319, 140], "900 K": [749, 561, 364, 172]}, "third": {"300 K": [658, 464, 287, 115], "600 K": [754, 556, 358, 164], "900 K": [788, 593, 395, 198]}}, "conductivity_over_relaxation_time_1e18_per_ohm_m_s": {"300 K": [0.032, 0.31, 2.9, 22], "600 K": [0.021, 0.21, 2.0, 17], "900 K": [0.015, 0.15, 1.5, 13]}, "conductivity_over_relaxation_time_by_axis_1e18_per_ohm_m_s": {"best conducting": {"300 K": [0.061, 0.6, 5.5, 41], "600 K": [0.039, 0.39, 3.8, 31], "900 K": [0.028, 0.28, 2.7, 24]}, "second": {"300 K": [0.024, 0.24, 2.1, 14], "600 K": [0.014, 0.14, 1.3, 10], "900 K": [0.0094, 0.093, 0.92, 7.8]}, "third": {"300 K": [0.01, 0.11, 1.1, 12], "600 K": [0.01, 0.1, 1.0, 9.4], "900 K": [0.0083, 0.083, 0.83, 7.6]}}, "undoped_seebeck_coefficient_microvolt_per_K": {"900 K": -464}, "undoped_seebeck_coefficient_with_scattering_by_density_of_states_microvolt_per_K": {"900 K": -756}, "undoped_seebeck_coefficient_by_axis_microvolt_per_K": {"best conducting": {"900 K": -374}, "second": {"900 K": -688}, "third": {"900 K": -142}}, "undoped_conductivity_over_relaxation_time_1e18_per_ohm_m_s": {"900 K": 0.0019}, "undoped_conductivity_over_relaxation_time_by_axis_1e18_per_ohm_m_s": {"best conducting": {"900 K": 0.0029}, "second": {"900 K": 0.002}, "third": {"900 K": 0.00061}}, "undoped_carriers_of_each_sign_per_cm3": {"900 K": 2.8e+16}, "fermi_level_below_the_valence_band_top_eV": {"300 K": [-0.09, -0.03, 0.03, 0.13], "600 K": [-0.29, -0.17, -0.05, 0.09], "900 K": [-0.51, -0.33, -0.15, 0.05]}, "conductivity_mass_in_electron_masses": {"300 K": [0.89, 0.9, 0.98, 1.3], "600 K": [1.4, 1.4, 1.4, 1.7], "900 K": [1.9, 1.9, 1.9, 2.2]}, "seebeck_mass_in_electron_masses": {"300 K": [2.1, 2.1, 2.8, 3.7], "600 K": [3.0, 3.0, 3.0, 3.0], "900 K": [2.8, 2.8, 2.8, 2.7]}, "highest_power_factor_over_relaxation_time_1e10_W_per_m_K2_s": {"300 K": 26, "600 K": 39, "900 K": 42}, "doping_at_that_power_factor_per_cm3": {"300 K": 6e+20, "600 K": 7e+20, "900 K": 9e+20}, "seebeck_coefficient_at_that_power_factor_microvolt_per_K": {"300 K": 138, "600 K": 178, "900 K": 191}, "gap_of_these_bands_eV": 1.43}, "structure": {"cell": {"a": 12.463, "b": 6.481, "c": 6.125, "beta": 91.24}, "sites": [["Ba", "4c", 0.1818, 0, 0.2499], ["As", "4c", 0.0172, 0.5357, 0.6987], ["Se", "4c", 0.0799, 0.879, 0.7483], ["Se", "4c", 0.1743, 0.5029, 0.2437]], "relaxed_in": "r²SCAN+rVV10", "starting_structure": "a calculated one from the Alexandria database"}, "ground_state": {"method": "r²SCAN+rVV10", "program": "dft", "energy_above_hull_meV_per_atom": 77, "magnetic_order": "none"}, "notes_on_the_results": {"notes": ["The bands have a gap of 1.43 eV, against a gap of 1.46 eV without spin–orbit coupling.", "Within 0.3 eV of their top, the valence bands have maxima at Γ (one valley), at a point near k = (0.72, 0, 0.33) (2 valleys, in one spin–orbit branch, 0.07 eV lower), at the zone-boundary point k = (0.5, 0.5, 0) (2 valleys, 0.07 eV lower), at a point near k = (0.61, 0, 0.35) (2 valleys, in one spin–orbit branch, 0.09 eV lower) and further off at other points. Here k is in the reciprocal axes of the conventional cell. Valleys with a barrier of under 15 meV between them count as one. Where the coupling parts the spins, a valley that is named for a point may lie beside it.", "At 900 K and light doping, the undoped crystal's own electrons and holes shrink the second set's values, which then hang on the gap.", "The undoped values hang on the gap, and the coefficient above all on the assumption that electrons and holes have the same relaxation time. At 900 K they hold only for a perfect crystal, since a real one's defects can outnumber so few carriers. At 300 and 600 K the gap is too wide for the sums to give them."]}, "run_times": {"this_property": ["r²SCAN single point, 2 runs (8 atoms): 10 s (48 k-points) and 18 s (144 k-points) on 4 vCPUs (AMD EPYC).", "r²SCAN single point with band energies, 2 runs (8 atoms, 48 k-points): 26 s (bands at 55 k-points) and 41 s (bands at 92 k-points) on 4 vCPUs (AMD EPYC).", "r²SCAN+SOC single point with band energies, 3 runs (8 atoms, 48 k-points): from 34 s (bands at 46 k-points) to 2.5 min (bands at 263 k-points) on 16 vCPUs (Intel Xeon), summing to 5.3 min.", "BoltzTraP2, band interpolation and Boltzmann transport (8 atoms, 18 bands, 524 irreducible k-points): 4 s on 4 vCPUs (AMD EPYC).", "BoltzTraP2, band interpolation and search for valleys (8 atoms, 18 bands, 524 irreducible k-points): 2 s on 4 vCPUs (AMD EPYC).", "Together these used 91 vCPU-minutes."]}}